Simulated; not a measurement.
{"formula": "IrI3", "space_group": "R-3", "property": "band gap", "method": {"name": "HSE06, without phonons or spin–orbit coupling, but for the values that name the coupling", "program": "dft", "known_error": "In our tests on nine compounds of Pd, Pt or Ir without moments, none an oxide, fluoride or chloride, HSE06 missed the measured gap by 0.3 eV on average, either way."}, "notes": ["In our tests on eight semiconductors of Ru or Ir, HSE06's gaps were 0.3 eV wider than measured on average, and r²SCAN's were the nearer in six.", "HSE06's band edges were sought on its k-mesh, at points where the ground state's bands lie at or near their edges, and where its own levels pointed to a narrower gap. So a place that symmetry doesn't fix is usually taken from those bands, and is only rough.", "The change that spin–orbit coupling makes to the gap is from HSE06 made self-consistent with it.", "Coordinates of k are in the reciprocal axes of the conventional cell."], "values": {"band_gap_eV": 2.31, "gap_type": "indirect", "valence_top_at": "zone-boundary point k = (0.5, 0, 0.5)", "conduction_bottom_at": "near k = (0, 0.33, 1.33)", "least_direct_gap_eV": 2.44, "least_direct_gap_at": "near k = (0.38, −0.36, 1.49)", "band_gap_with_spin_orbit_eV": 2.19, "least_direct_gap_with_spin_orbit_eV": 2.26}, "measured": ["Measured on IrI3 (C2/m): band gap 1.49 eV (powder, 295 K, diffuse reflectance)."], "structure": {"cell": {"a": 6.827, "c": 19.474}, "sites": [["Ir", "6c", 0, 0, 0.166], ["I", "18f", 0.0023, 0.353, 0.4232]], "relaxed_in": "r²SCAN+rVV10", "starting_structure": "a calculated one from the Alexandria database"}, "ground_state": {"method": "r²SCAN+rVV10", "program": "dft", "energy_above_hull_meV_per_atom": 0, "band_gap_eV": 1.51, "band_gap_with_spin_orbit_eV": 1.41, "magnetic_order": "none"}, "run_times": {"this_property": ["HSE06 single point with band energies, 2 runs (8 atoms, bands at 4 k-points): 17 s (16 k-points) and 48 s (50 k-points) on 16 vCPUs (Intel Xeon).", "HSE06+SOC single point with band energies (8 atoms, 16 k-points, bands at 4 k-points): 3.4 min on 16 vCPUs (Intel Xeon).", "Together these used 71 vCPU-minutes."]}}